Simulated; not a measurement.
{"formula": "NiO", "space_group": "Fm-3m", "property": "an insulator's onset of absorption, refractive index and limiting solar efficiency", "method": {"name": "an absorption spectrum, starting from the crystal as relaxed in r²SCAN+U (U = 2.4 eV on Ni)", "program": "dft", "settings": {"gap": "own", "wavelength": 589, "thickness": 500}, "run_in": "r²SCAN+U", "by_quantity": ["optical gap: r²SCAN+U with independent particles and r²SCAN+U's gap, where absorption reaches 1 per μm; by direct transitions alone, 0.42 eV above the indirect gap", "birefringence: r²SCAN+U with independent particles and r²SCAN+U's gap, at 589 nm; in size", "birefringence: r²SCAN+U with independent particles and r²SCAN+U's gap, at long wavelengths; in size", "electronic permittivity: r²SCAN+U with independent particles and r²SCAN+U's gap", "refractive index: r²SCAN+U with independent particles and r²SCAN+U's gap, at 589 nm", "refractive index: r²SCAN+U with independent particles and r²SCAN+U's gap, at long wavelengths"], "in_general": "Direct transitions are summed as independent particles, usually on r²SCAN's bands, and all are moved by one shift, to the chosen method's least direct gap. Excitons, local fields, phonons and spin–orbit coupling are left out. Abbe numbers are typically a quarter too high, and absorption near the edge is often only half the measured. The DFT code gives the shifted dielectric function and the gap's transitions, from few k-points, since it interpolates by k·p theory. Our own scripts work out the absorption, indices, Kane energy and a film's limiting efficiency under NREL's ASTM G173 spectrum."}, "notes": ["In a magnet one shift for all transitions is crude, and those within an ion's own shell, which colour many such crystals, are missing."], "caution": "Some of these results are doubtful; see the notes after them.", "structure": {"cell": {"a": 4.183}, "sites": [["Ni", "4a", 0, 0, 0], ["O", "4b", 0.5, 0.5, 0.5]], "relaxed_in": "r²SCAN+U (U = 2.4 eV on Ni)", "starting_structure": "a measured one from the Crystallography Open Database"}, "values": {"photon_energy_at_which_absorption_reaches_1_per_μm_in_eV": "3.86 (by direct transitions alone, 0.42 eV above the indirect gap)", "height_of_the_onset_of_absorption_above_the_band_gap_in_eV": 0.42, "Kane_energy_of_the_transition_across_the_least_direct_gap_in_eV": null, "spread_of_the_onset_of_absorption_between_polarisations_in_eV": null, "absorption_coefficient_at_589_nm_in_per_μm": 0, "limiting_solar_efficiency_of_a_film_500_nm_thick_in_%": 0.1, "refractive_index_at_589_nm": 2.43, "refractive_index_at_589_nm_if_that_lies_below_the_direct_gap": 2.43, "long-wave_refractive_index_by_independent_particles": 2.31, "electronic_permittivity_by_independent_particles": 5.34, "birefringence_at_589_nm": 0.0, "birefringence_at_589_nm_if_that_lies_below_the_direct_gap": 0.0, "long-wave_birefringence_by_independent_particles": 0.002, "Abbe_number": 14.0}, "notes_on_the_results": {"notes": ["Optical spectrum by independent particles, in the DFT code with r²SCAN+U, without excitons, local fields, phonons or spin–orbit coupling. The least direct gap is the same as in r²SCAN+U, 3.86 eV. The band gap in r²SCAN+U is 3.44 eV, and without phonons nothing is absorbed between the two.", "The transition across r²SCAN+U's least direct gap is weak: its Kane energy 2|p|²/m is 0.46 eV, as a mean over polarisations. The first one at that point whose mean Kane energy is 1 eV or more lies 0.36 eV higher. But absorption is strong just above that gap, from transitions at other k-points, so this one doesn't describe the edge, which is given no Kane energy.", "Averaged over polarisations, absorption reaches 1 per μm (10⁴ cm⁻¹) at 3.86 eV, which is 0.42 eV above the band gap of 3.44 eV, and 10 per μm at 3.93 eV. At 589 nm (2.10 eV) there is none.", "Up to 11 eV, the mean ε₂ has peaks of 14 at 4.7 eV and 3.3 at 9.4 eV.", "With the ions held, the mean permittivity is 5.34 in the static limit, for a long-wave index of 2.31 and a birefringence of 0.002. At 589 nm the refractive index is 2.43. The index rises by 0.1022 from 656 to 486 nm, for an Abbe number of 14.0.", "So wide a gap takes little sunlight: a film 500 nm thick would have a limiting efficiency of 0.1%.", "The order of its spins splits polarisations that the printed crystal makes alike, so its spread of the onsets doesn't count as a result."]}, "run_times": {"this_calculation": ["r²SCAN+U single point with independent-particle optics, 2 runs (4 atoms, 1,323 k-points, spin-polarised): 9 s (1 k-point for the optics, 17 empty bands) and 3.2 min (21 empty bands) on 4 vCPUs (Intel Xeon)."]}}